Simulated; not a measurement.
{"material": "amorphous SiO₂/largely crystalline HfO₂ with an oxide layer of 75% W and 25% Na", "family": "dipole layers between amorphous silica and largely crystalline hafnia", "design": {"dopant": "W", "codopant": "Na", "share": 25}, "added_cations_1e14_per_cm2": {"Na": 1.81, "W": 5.44}, "method": "Learned potentials made this structure. NEP89 quenched the two films, and PET-MAD relaxed them, and then, with every mass set to 25 u, melted the middle of the stack at 5000 K, held it at 3200 K for 4.5 ps, cooled it to 1400 K in 9 ps and then to 100 K, and relaxed it. r²SCAN at 500 eV (PAW, Γ point, dipole correction) then relaxed it for up to 12 steps, towards 0.12 eV/Å. Atoms tagged 0 stayed where the potentials put them, and those tagged 2 moved as one body. The undoped stacks' and crystalline oxides' values were calculated beforehand in the DFT code, with the same PAW files. A threshold shift is the vacuum step of a blank, which is the same stack with a layer of HfO₂, less this stack's.", "check_against_measurements": "This method missed its check: for six elements, differences between mean shifts were 0.32 V off, where 0.25 was allowed and predicting no change gives 0.44. That supports a large change's direction, and not its size. The other quantities are unchecked. No measured shift was compared for Na. No measured shift was compared for W.", "limits": "There is no silicon channel, gate metal or fixed charge, and the layer was put at the interface by hand. The potentials have no explicit long-range electrostatics. PET-MAD's energies favour large dipoles more than r²SCAN's do, so it probably exaggerates differences between layers. The slab's free faces can set its gap. The melt's height is fixed by an assumed volume for each oxide, which the added thickness mostly repeats.", "note": "This is one small glass. Its step scatters from glass to glass by 0.6 to 1.2 V, depending on the layer, so only the mean of many is a prediction. A state's shares are as the DFT code divides it among the atoms, and another division would give other shares.", "zero_of_the_shifts": "The blank only adds HfO₂ to HfO₂, which should shift nothing, yet its vacuum step lies 0.26 ± 0.05 V from that of the stack with no layer, for an unknown cause. So the zero of these shifts is unsure by about that much, and those from the blank were mostly more negative than the measured ones.", "threshold_shift_of_all_cells_V": {"mean": -0.614, "standard_error": 0.08, "cells": 126, "mean_from_the_stack_with_no_layer": -0.355}, "r2SCAN": {"vacuum_step_hafnia_less_silica_eV": -1.054, "slab_gap_eV": 3.198, "highest_filled_state_shares": {"O": 0.95, "Si": 0.0, "Hf": 0.04, "W": 0.0, "Na": 0.0}, "lowest_empty_state_shares": {"O": 0.41, "Si": 0.0, "Hf": 0.03, "W": 0.56, "Na": 0.0}, "threshold_shift_V": -0.636, "largest_force_left_eV_per_angstrom": 0.315, "dopants": {"Na": {"effective_coordination_number": 4.51, "oxygen_bond_angstrom": 2.41, "share_of_its_oxygens_on_Si": 0.1, "share_of_its_oxygens_on_Hf": 0.6}, "W": {"effective_coordination_number": 4.06, "oxygen_bond_angstrom": 1.81, "share_of_its_oxygens_on_Si": 0.08, "share_of_its_oxygens_on_Hf": 0.54}}, "Si_O_Si_bridges": 47, "oxygens_on_one_Si": 2, "O_O_bonds": 0}, "structure_from_the_learned_potentials": {"cell_angstrom": [10.5, 10.5, 30.0], "elements": "O O O O O O O O O Si O O Si Si O Si Si Si O O O O O O O Si O O O O O Si O O O O O O O O O O Si Si Si O Si O O O Si O O O Si Si O O Si Si Si O Si O Si Si O O Si O Si Si O Hf O O O O O O O Hf Hf O O O Hf Hf O Hf O O O Hf Hf O Hf O O O Hf O O O O O O Hf O O O O Hf O O Hf O Hf Hf O O O O Hf O Hf O O O O O Hf O Hf Hf O Hf Hf O Hf O Hf O O O W O O O O O O O O W O Na O O O O W O O O W Na O W O W", "tags": "100100010010101110101101110110001101111000110010000000101110111110110000222121121221112121122211111112121211212221111122122112111222221221222122111111111111111111111111111", "positions_angstrom": [[2.344, 2.613, 10.149], [7.977, 2.748, 6.82], [0.426, 9.484, 7.402], [2.617, 9.7, 12.287], [2.584, 2.646, 5.692], [4.185, 0.449, 6.154], [9.515, 9.741, 5.216], [1.57, 5.758, 9.794], [2.039, 4.202, 7.719], [7.746, 1.691, 8.015], [0.058, 9.788, 12.141], [6.371, 1.012, 7.559], [2.539, 1.177, 9.41], [0.568, 9.525, 5.776], [6.15, 3.849, 12.551], [5.278, 4.951, 9.637], [1.425, 5.86, 11.397], [9.56, 9.828, 8.19], [6.349, 9.995, 10.18], [1.297, 8.131, 5.278], [7.888, 5.788, 12.493], [4.036, 0.6, 9.644], [8.597, 4.931, 5.578], [8.555, 8.173, 11.796], [7.468, 1.948, 9.612], [2.245, 2.881, 11.766], [0.085, 3.268, 6.19], [5.609, 6.034, 13.732], [5.649, 5.879, 10.961], [8.351, 9.051, 7.435], [9.152, 0.88, 8.02], [5.559, 10.349, 6.812], [3.712, 2.756, 12.445], [10.44, 6.302, 11.844], [2.138, 6.81, 7.454], [1.491, 0.192, 10.155], [9.569, 9.368, 9.721], [5.915, 1.482, 11.733], [1.687, 4.375, 12.012], [9.245, 4.48, 8.162], [2.243, 1.184, 7.845], [7.773, 6.522, 7.53], [8.889, 6.612, 11.546], [3.393, 8.346, 11.85], [9.147, 3.828, 6.654], [1.614, 5.299, 5.396], [5.152, 2.89, 11.74], [8.038, 7.598, 5.193], [1.598, 0.23, 5.443], [6.657, 4.666, 8.789], [1.607, 3.85, 6.2], [4.051, 5.562, 8.712], [10.165, 6.702, 6.558], [6.602, 9.758, 5.672], [7.012, 0.858, 10.747], [1.216, 6.734, 6.119], [8.562, 6.195, 10.027], [6.988, 5.787, 17.392], [4.878, 9.707, 9.575], [2.69, 1.112, 6.275], [6.314, 5.442, 12.42], [2.467, 7.007, 11.878], [9.222, 9.546, 11.29], [4.063, 8.558, 10.373], [1.384, 0.101, 11.785], [8.066, 5.465, 8.71], [4.889, 3.503, 10.251], [8.299, 0.344, 11.57], [8.619, 6.443, 6.157], [5.19, 9.317, 8.043], [2.451, 5.576, 8.467], [8.099, 9.102, 5.823], [5.617, 4.009, 22.99], [4.147, 7.51, 24.377], [2.851, 2.263, 24.752], [1.774, 5.794, 20.998], [5.294, 9.259, 24.803], [9.557, 2.265, 21.072], [7.068, 3.956, 19.173], [8.146, 4.011, 22.8], [5.923, 8.571, 15.298], [6.733, 5.759, 23.281], [1.482, 2.262, 23.277], [4.264, 2.229, 20.885], [9.569, 5.62, 20.515], [1.816, 7.582, 19.012], [1.484, 9.261, 23.275], [0.592, 5.886, 19.196], [0.045, 2.259, 24.804], [3.191, 0.474, 20.677], [1.61, 3.837, 15.176], [2.852, 9.264, 24.75], [2.85, 5.765, 24.751], [4.147, 0.509, 24.38], [8.404, 3.942, 20.72], [9.792, 0.5, 19.234], [3.144, 4.051, 20.666], [4.229, 9.28, 20.65], [1.768, 2.293, 21.144], [3.372, 9.325, 17.441], [8.382, 7.621, 20.764], [2.897, 7.511, 22.793], [1.744, 9.243, 21.105], [5.292, 5.759, 24.803], [3.09, 7.961, 15.234], [8.101, 5.762, 24.756], [7.026, 5.753, 21.093], [5.757, 2.304, 19.447], [0.367, 4.012, 22.991], [7.112, 9.227, 21.167], [0.368, 7.512, 22.99], [0.045, 9.261, 24.803], [9.398, 7.511, 24.383], [8.382, 8.057, 16.39], [9.336, 3.32, 18.818], [5.784, 5.7, 19.384], [7.218, 7.469, 19.105], [3.166, 7.266, 17.189], [4.146, 4.009, 24.381], [8.147, 0.511, 22.798], [8.844, 1.239, 16.834], [8.103, 2.263, 24.758], [8.148, 7.51, 22.798], [0.445, 2.156, 19.586], [1.543, 3.95, 19.144], [6.734, 2.261, 23.283], [4.333, 5.808, 20.943], [4.413, 7.154, 18.811], [2.027, 5.543, 17.303], [2.896, 0.511, 22.794], [5.619, 0.511, 22.99], [9.399, 0.51, 24.381], [0.368, 0.511, 22.986], [1.482, 5.763, 23.277], [3.239, 7.541, 20.644], [5.293, 2.26, 24.807], [6.735, 9.261, 23.28], [8.305, 0.475, 20.704], [5.621, 7.51, 22.989], [9.397, 4.01, 24.384], [8.102, 9.263, 24.755], [0.469, 9.341, 19.472], [2.894, 4.011, 22.796], [0.044, 5.761, 24.805], [10.071, 0.137, 14.808], [0.137, 0.527, 16.366], [9.603, 9.25, 20.974], [7.054, 0.75, 19.199], [4.623, 6.318, 16.211], [8.435, 3.825, 16.072], [9.71, 7.676, 19.044], [1.988, 0.65, 16.01], [4.523, 4.079, 19.139], [4.885, 0.538, 15.946], [4.789, 7.432, 14.696], [1.798, 0.541, 19.158], [7.495, 10.134, 15.46], [9.844, 5.742, 17.508], [1.384, 1.628, 12.365], [6.343, 2.485, 17.316], [0.602, 2.37, 17.263], [1.87, 3.704, 16.847], [0.258, 9.512, 17.261], [4.527, 8.193, 12.965], [4.36, 0.887, 18.729], [3.593, 0.562, 17.045], [5.814, 9.3, 19.077], [3.306, 2.676, 17.02], [8.088, 2.846, 17.408], [6.979, 2.317, 21.177], [8.385, 6.859, 17.624]]}, "structure_after_r2SCAN": {"cell_angstrom": [10.5, 10.5, 30.0], "elements": "O O O O O O O O O Si O O Si Si O Si Si Si O O O O O O O Si O O O O O Si O O O O O O O O O O Si Si Si O Si O O O Si O O O Si Si O O Si Si Si O Si O Si Si O O Si O Si Si O Hf O O O O O O O Hf Hf O O O Hf Hf O Hf O O O Hf Hf O Hf O O O Hf O O O O O O Hf O O O O Hf O O Hf O Hf Hf O O O O Hf O Hf O O O O O Hf O Hf Hf O Hf Hf O Hf O Hf O O O W O O O O O O O O W O Na O O O O W O O O W Na O W O W", "tags": "100100010010101110101101110110001101111000110010000000101110111110110000222121121221112121122211111112121211212221111122122112111222221221222122111111111111111111111111111", "positions_angstrom": [[2.328, 2.63, 10.132], [7.977, 2.748, 6.82], [0.426, 9.484, 7.402], [2.539, 9.685, 12.287], [2.584, 2.646, 5.692], [4.185, 0.449, 6.154], [9.515, 9.741, 5.216], [1.614, 5.771, 9.817], [2.039, 4.202, 7.719], [7.746, 1.691, 8.015], [-0.019, 9.848, 12.202], [6.371, 1.012, 7.559], [2.51, 1.186, 9.413], [0.568, 9.525, 5.776], [5.918, 4.041, 12.733], [5.289, 4.994, 9.652], [1.499, 5.88, 11.422], [9.56, 9.828, 8.19], [6.277, 10.057, 10.231], [1.297, 8.131, 5.278], [7.975, 5.637, 12.386], [4.012, 0.631, 9.644], [8.597, 4.931, 5.578], [8.578, 8.129, 11.804], [7.476, 1.951, 9.612], [2.238, 2.878, 11.748], [0.085, 3.268, 6.19], [5.899, 6.428, 13.676], [5.708, 5.953, 10.94], [8.351, 9.051, 7.435], [9.152, 0.88, 8.02], [5.559, 10.349, 6.812], [3.682, 2.656, 12.44], [10.506, 6.333, 11.835], [2.138, 6.81, 7.454], [1.449, 0.206, 10.158], [9.576, 9.357, 9.724], [6.026, 1.647, 11.803], [1.744, 4.39, 12.032], [9.245, 4.48, 8.162], [2.243, 1.184, 7.845], [7.773, 6.522, 7.53], [8.948, 6.57, 11.517], [3.415, 8.392, 11.84], [9.147, 3.828, 6.654], [1.614, 5.299, 5.396], [5.13, 2.977, 11.828], [8.038, 7.598, 5.193], [1.598, 0.23, 5.443], [6.657, 4.666, 8.789], [1.607, 3.85, 6.2], [4.051, 5.562, 8.712], [10.165, 6.702, 6.558], [6.602, 9.758, 5.672], [6.99, 0.904, 10.771], [1.216, 6.734, 6.119], [8.628, 6.227, 9.982], [8.113, 6.688, 17.485], [4.841, 9.734, 9.565], [2.69, 1.112, 6.275], [6.356, 5.556, 12.423], [2.561, 7.002, 11.926], [9.192, 9.522, 11.278], [3.989, 8.586, 10.32], [1.337, 0.121, 11.788], [8.066, 5.465, 8.71], [4.888, 3.581, 10.333], [8.262, 0.308, 11.576], [8.619, 6.443, 6.157], [5.19, 9.317, 8.043], [2.451, 5.576, 8.467], [8.099, 9.102, 5.823], [6.803, 4.938, 23.094], [5.334, 8.439, 24.481], [4.038, 3.192, 24.856], [2.946, 6.726, 21.087], [6.48, 10.189, 24.906], [10.741, 3.194, 21.184], [8.211, 4.889, 19.288], [9.333, 4.94, 22.904], [6.801, 9.195, 14.507], [7.92, 6.689, 23.384], [2.669, 3.192, 23.381], [5.433, 3.148, 20.992], [10.736, 6.528, 20.613], [2.976, 8.515, 19.109], [2.67, 10.191, 23.379], [1.756, 6.812, 19.296], [1.231, 3.189, 24.908], [4.36, 1.394, 20.771], [2.787, 4.776, 15.279], [4.039, 10.194, 24.854], [4.037, 6.695, 24.855], [5.333, 1.439, 24.484], [9.566, 4.856, 20.822], [10.965, 1.41, 19.353], [4.301, 4.966, 20.772], [5.404, 10.204, 20.726], [2.941, 3.208, 21.24], [4.577, 10.224, 17.518], [9.542, 8.545, 20.859], [4.083, 8.441, 22.896], [2.924, 10.169, 21.206], [6.478, 6.688, 24.906], [3.988, 8.807, 15.351], [9.288, 6.692, 24.86], [8.2, 6.693, 21.202], [6.912, 3.23, 19.549], [1.553, 4.941, 23.094], [8.283, 10.156, 21.254], [1.554, 8.441, 23.093], [1.232, 10.19, 24.906], [10.584, 8.44, 24.486], [9.508, 8.875, 16.394], [10.468, 4.206, 18.928], [6.939, 6.618, 19.508], [8.381, 8.381, 19.185], [4.298, 8.184, 17.287], [5.332, 4.938, 24.484], [9.334, 1.44, 22.902], [10.025, 2.131, 16.933], [9.29, 3.192, 24.861], [9.335, 8.439, 22.902], [1.608, 3.067, 19.683], [2.692, 4.859, 19.251], [7.921, 3.191, 23.386], [5.505, 6.736, 21.062], [5.571, 8.047, 18.896], [3.165, 6.456, 17.439], [4.083, 1.441, 22.898], [6.805, 1.441, 23.094], [10.586, 1.439, 24.485], [1.555, 1.44, 23.09], [2.669, 6.692, 23.38], [4.414, 8.468, 20.741], [6.48, 3.189, 24.911], [7.921, 10.19, 23.384], [9.48, 1.402, 20.807], [6.807, 8.439, 23.093], [10.583, 4.94, 24.488], [9.289, 10.193, 24.859], [1.63, 10.25, 19.584], [4.081, 4.941, 22.9], [1.231, 6.691, 24.909], [11.205, 0.882, 14.926], [1.244, 1.382, 16.466], [10.778, 10.154, 21.082], [8.249, 1.715, 19.292], [5.698, 7.251, 16.2], [9.584, 4.7, 16.169], [10.86, 8.581, 19.131], [3.096, 1.542, 16.128], [5.669, 5.007, 19.255], [5.968, 1.476, 16.018], [5.481, 8.077, 14.528], [2.972, 1.452, 19.24], [8.994, 10.157, 14.558], [10.966, 6.62, 17.625], [1.32, 1.659, 12.324], [7.489, 3.416, 17.426], [1.75, 3.288, 17.351], [3.012, 4.614, 16.952], [1.386, 10.389, 17.389], [4.658, 8.421, 12.833], [5.524, 1.809, 18.818], [4.712, 1.48, 17.146], [6.996, 10.25, 19.133], [4.459, 3.6, 17.13], [9.237, 3.727, 17.508], [8.148, 3.245, 21.281], [9.52, 7.744, 17.7]]}, "run_times": ["melt and quench of 2 cells with the learned potential PET-MAD, 64 runs (171 atoms): 2,325 to 6,696 s each on 4 vCPUs (AMD EPYC, Intel Xeon).", "r²SCAN relaxation, 127 runs (171 atoms): 141 to 1,203 s each on 16 vCPUs (AMD EPYC, Intel Xeon).", "HSE06 single point, 4 runs (171 atoms): 728 to 1,085 s each on 16 vCPUs (AMD EPYC, Intel Xeon)."]}